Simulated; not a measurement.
{"formula": "Y2PdAg6", "space_group": "C2/m", "property": "electric field gradients and quadrupole couplings", "method": {"name": "r²SCAN", "program": "our DFT code", "known_error": "In our tests on 74 crystals, 83 quadrupole couplings of various elements lay typically 10% from the measured ones, and within 25% four times in five, though small ones can be far off."}, "notes": ["The gradients are for atoms at rest. Vzz is the tensor's principal value of largest size. A coupling is the size of eQVzz/h, for the isotope's tabulated quadrupole moment Q (Stone, IAEA, INDC(NDS)-0833, 2021). A site's number counts its element's sites in the structure's order.", "The gradient at Pd is what is left of large parts that cancel. In our repeats of gradients over 0.3 × 10²¹ V/m² that passed our other checks, our DFT code's and VASP's sizes differed by over a quarter at 3 of 36 sites of Pd and 12 of 55 of Pt."], "caution": "Some of these results are doubtful; see the notes after them.", "structure": {"cell": {"a": 13.581, "b": 3.99, "c": 6.966, "beta": 112.17}, "sites": [["Y", "4i", 0.4413, 0, 0.6889], ["Pd", "2a", 0, 0, 0], ["Ag", "4i", 0.1109, 0, 0.6738], ["Ag", "4i", 0.2307, 0, 0.3226], ["Ag", "4i", 0.3293, 0, 0.0015]], "relaxed_in": "r²SCAN", "starting_structure": "a calculated one from the Alexandria database"}, "values": {"sites": {"Y": {"Vzz_1e21_V_per_m2": 1.52, "asymmetry": 0.07}, "Pd": {"Vzz_1e21_V_per_m2": -15.1, "asymmetry": 0.25, "Vzz_axis": "at 87° to its shortest bond (to Y)", "isotope": "105Pd", "quadrupole_coupling_size_MHz": 242, "highest_NQR_line_MHz": 71.6}, "Ag1": {"Vzz_1e21_V_per_m2": -4.83, "asymmetry": 0.12}, "Ag2": {"Vzz_1e21_V_per_m2": -2.01, "asymmetry": 0.58}, "Ag3": {"Vzz_1e21_V_per_m2": -1.63, "asymmetry": 0.85}}}, "ground_state": {"method": "r²SCAN", "program": "our DFT code", "energy_above_hull_meV_per_atom": 68, "magnetic_order": "none"}, "notes_on_the_results": {"notes": ["By Löwdin's projections, Pd's d orbitals hold 9.40 electrons, and dxy + dx²−y² − (dxz + dyz)/2 − dz² is −0.07, with z along the axis of Vzz. These counts move charge from anions to cations, so they compare only between sites with like neighbours, and to about 0.03 electron. A positive imbalance makes Vzz more positive, but uneven p orbitals, which aren't counted, often outweigh it.", "At Y, Ag1, Ag2 and Ag3, a coarser mesh of k-points may change the gradient by up to a quarter, or by 0.04 × 10²¹ V/m² where it is small.", "Where the asymmetry is near 1, Vzz's sign and axis say little."]}, "run_times": {"this_property": ["Our DFT code, r²SCAN single point with electric field gradients, 2 runs (9 atoms): 13 s (1,125 k-points) and 38 s (2,646 k-points) on 16 vCPUs (AMD EPYC).", "Our DFT code, r²SCAN single point (9 atoms, 525 k-points): 11 s on 16 vCPUs (AMD EPYC).", "Together these used 17 vCPU-minutes."]}}